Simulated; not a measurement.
{"formula": "NaLi4Ag3F12", "space_group": "Im-3", "property": "magnetic ordering temperature, exchange couplings and magnons", "method": {"name": "r²SCAN linear response, with a classical Monte Carlo", "program": "The DFT code and UppASD 6.0.2"}, "notes": ["These values belong to the calculated collinear order, which may well not be the real one, and another order would have others.", "The spins are turned slightly, with all the electrons free to relax, and the energy is mapped on E = −Σ J e·e over pairs of unit vectors, so a positive J favours parallel spins.", "The Curie–Weiss temperature is much rougher than an ordering temperature, and can have the wrong sign where couplings compete.", "A coupling's neighbours are the number of such pairs that an atom of its first site has, on average.", "The remaining notes are on the crystal's structure and ground state.", "Without a U, r²SCAN can turn an insulating oxide or halide with moments into a metal.", "r²SCAN can give a metal moments that are too large, or that the real one lacks, and can choose the wrong order."], "caution": "Some of these results are doubtful; see the notes after them.", "structure": {"cell": {"a": 7.561}, "sites": [["Na", "2a", 0, 0, 0], ["Li", "8c", 0.25, 0.25, 0.25], ["Ag", "6b", 0, 0.5, 0.5], ["F", "24g", 0, 0.1841, 0.3026]], "relaxed_in": "r²SCAN", "starting_structure": "a calculated one from the Alexandria database"}, "values": {"curie_temperature_K": 2.9, "mean_field_temperature_K": 3.5, "curie_weiss_temperature_K": 3.5, "model_keeps_the_order": true, "magnon_bandwidth_meV": 3.8, "spin_wave_stiffness_meV_Å2": 15, "exchange_stiffness_pJ_per_m": 0.05, "mean_spins_with_what_they_induce_μB": {"Ag": 0.67}, "chief_couplings": [{"pair": "Ag–Ag", "distance_Å": 3.78, "neighbours": 4, "J_meV": 0.01}, {"pair": "Ag–Ag", "distance_Å": 5.35, "neighbours": 8, "J_meV": 0.1}, {"pair": "Ag–Ag", "distance_Å": 7.56, "neighbours": 6, "J_meV": 0.01}]}, "ground_state": {"method": "r²SCAN", "program": "dft", "energy_above_hull_meV_per_atom": 11, "magnetic_order": "ferromagnetic", "kind_of_order_is_decided_in_this_method": false}, "notes_on_the_results": {"notes": ["An oxide or a halide without a gap is often a false metal, whose couplings can be far from the real crystal's.", "In this calculation it is a metal. Divalent silver is like divalent copper, for which KCuF₃ came out over four times too warm, and it has hardly been tested here.", "All of one atom's couplings add up to: Ag +0.91 meV. The model fades them out between 12 and 24 Å, and each sum is of the faded ones, though the chief couplings are given whole.", "In the model this order is stable against every small turn, so no spiral, canting or other order lies lower.", "Moments this small change their size as they turn, which the model leaves out, so the temperatures may be wrong by a factor of two or more.", "The magnons are from linear spin-wave theory without anisotropy. The higher magnons would be broadened by the electrons' spin flips. The model holds these small moments at a fixed size, so its magnons may be far off.", "The response is on a k-mesh of 512 points, with a smearing of 0.1 eV.", "A metal's distant couplings converge slowly. In our test on 142 metals of up to 16 atoms, by the force theorem, a k-mesh 1.5 times as fine, with the couplings faded out by 36 Å, changed the mean-field temperature by a median 1%. It changed those stiffnesses and magnon speeds that we would give as values by a median 3%, and one in ten by over 14%, and it reversed the order's stability against small turns in 9 of the metals.", "The remaining notes are on the crystal's structure and ground state.", "The magnetic order is undecided, since the lowest states are too close to rank with confidence.", "The ground state's Fermi level lies less than 0.1 eV above a gap of about 1.0 eV, with 2 electrons between them for every 20 atoms, and less than 0.1 eV below a gap of about 0.9 eV, with 1 hole between them for every 20 atoms."]}, "run_times": {"this_property": ["r²SCAN single point (20 atoms, 4×4×4 k-mesh, spin-polarised, light settings): 11 s on 4 vCPUs (Intel Xeon).", "r²SCAN single point with exchange couplings (20 atoms, 8×8×8 k-mesh, spin-polarised): 10 min on 8 vCPUs (Intel Xeon).", "UppASD, classical Heisenberg Monte Carlo temperature scan with the model's ground state and spin waves (3 spins and 1,185 couplings per cell, supercells of some thousands of spins): 2.0 min on 2 vCPUs (AMD EPYC).", "Together these used 89 vCPU-minutes."]}}